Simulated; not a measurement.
{"formula": "Sc5As4P", "space_group": "I4/m", "property": "orbital make-up of the electronic states", "method": {"name": "r²SCAN, with Löwdin's projections of the states", "program": "our DFT code", "known_error": "In our tests on 61 crystals, our DFT code and VASP agreed within 0.05 eV on a centre and 1 point on a share nine times in ten, but another choice of orbitals often changes a share by 10 to 60% of itself, and typically moves a centre by 0.1 eV, or by 0.3 for an early metal's d and 0.7 for a metal's p."}, "notes": ["Our DFT code projects the states on free atoms' orbitals, made orthogonal by Löwdin's method, and our own script averages over energy, so counts and shares are approximate.", "A shell's centre is the mean energy of the middle 80% of its filled states, over all its element's atoms, and its marks are the means around their 10% and 90% points. Its count includes its share of the bonds, so a formally empty shell has one too.", "Energies are from the Fermi level, and states are counted down to −17 eV. A shell may have gaps between its marks, so its centre is a mean and needn't be a level. Weight in a distant band can pull a mark far out, and the centre too.", "Densities of states are of both spins, and are converged to about 5%, except beside narrow peaks and in dips. Those at the Fermi level are averaged over about 0.1 eV, so beside a steep edge they take in its tail.", "The rest of the states lies in shells that aren't named, such as most elements' outer s, or in no orbital, as between the atoms. Most metals' empty p shells aren't projected on, so their neighbours' counts and shares take in part of that weight.", "The d shell of Sc is wide enough to take in part of the neighbours' states, so its weight in the filled states and at the Fermi level can be too high."], "structure": {"cell": {"a": 8.605, "c": 5.447}, "sites": [["Sc", "2a", 0, 0, 0], ["Sc", "8h", 0.2047, 0.4013, 0], ["As", "8h", 0.0987, 0.6997, 0], ["P", "2b", 0, 0, 0.5]], "relaxed_in": "r²SCAN", "starting_structure": "a calculated one from the Alexandria database"}, "values": {"filled_shells": {"Sc 3d": {"electrons_per_atom": 1.8, "centre_eV": null, "lower_mark_eV": null, "upper_mark_eV": -1.2}, "As 4s": {"electrons_per_atom": 1.6, "centre_eV": -10.69, "lower_mark_eV": -11.4, "upper_mark_eV": -9.7}, "As 4p": {"electrons_per_atom": 4.1, "centre_eV": -2.6, "lower_mark_eV": -4.2, "upper_mark_eV": -1.3}, "P 3p": {"electrons_per_atom": 4.1, "centre_eV": -2.7, "lower_mark_eV": -4.1, "upper_mark_eV": -1.4}}, "states_at_the_fermi_level_per_eV_per_atom": 0.11, "mean_states_per_eV_per_atom_in_ranges_from_the_fermi_level": {"−1.5 to 0 eV": 0.29, "−0.3 to 0 eV": 0.099, "0 to 0.3 eV": 0.12, "0 to 1.5 eV": 0.28}, "shares_at_the_fermi_level_percent": {"Sc 3d": 61, "As 4p": 29, "P 3p": 6, "the rest": 4}, "states_at_the_fermi_level_per_eV_per_atom_of_its_element": {"Sc 3d": 0.13, "As 4s": 0.0, "As 4p": 0.077, "P 3p": 0.063}}, "ground_state": {"method": "r²SCAN", "program": "our DFT code", "energy_above_hull_meV_per_atom": 4, "magnetic_order": "none"}, "notes_on_the_results": {"notes": ["Part of Sc 3d lies far down, among the s bands, which pull its lower mark down to −7.5 eV, and can pull its centre too, which comes out at −2.51 eV, so neither is given as a value.", "Within 1.5 eV of the Fermi level the density of states, per eV and atom and averaged over about 0.1 eV, is highest (0.78) at the lower end of that range. Within 1.5 eV of the Fermi level it is lowest (0.098) at −0.25 eV."]}, "run_times": {"this_property": ["Our DFT code, r²SCAN single point with density of states (10 atoms, 8×8×8 k-mesh, 14×14×14 k-mesh for the density of states): 21 s on 16 vCPUs (AMD EPYC)."]}}